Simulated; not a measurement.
{"formula": "Ti12PtSn3", "space_group": "Pmmm", "property": "magnetic ground state among collinear orders", "method": {"name": "r²SCAN", "program": "dft", "known_error": "On metals with no moment on V to Ni or in an f shell in our tests, it told rightly whether a magnet has a net moment or is an antiferromagnet in 4 of 7, gave moments to 7 of 18 that have no magnetic order, and made weak magnets' moments several times too large. Its competing phases and elements may have used any of our builds. Put on one zero, their energies agreed within 0.13 meV per atom in nine of ten, but about one magnetic run in fifty ended in another state."}, "notes": ["The moments are spins alone, and a site's is that within a sphere whose radius is about 0.4 of its atom's shortest bond.", "A label such as Ti1 counts that element's sites, in the structure's order.", "The values with spin–orbit coupling rest on a further run, with no atom moved and the spins started along c. All the others leave it out.", "The polarisation is averaged over about 0.1 eV.", "r²SCAN can give a metal moments that are too large, or that the real one lacks, and can choose the wrong order."], "caution": "Some of these results are doubtful; see the notes after them.", "structure": {"cell": {"a": 5.189, "b": 5.188, "c": 10.352}, "sites": [["Ti", "2i", 0.2604, 0, 0], ["Ti", "2j", 0.2517, 0, 0.5], ["Ti", "2r", 0, 0.5, 0.1174], ["Ti", "2r", 0, 0.5, 0.3723], ["Ti", "4v", 0.5, 0.2552, 0.239], ["Pt", "1f", 0.5, 0.5, 0], ["Sn", "1h", 0.5, 0.5, 0.5], ["Sn", "2q", 0, 0, 0.2488]], "relaxed_in": "r²SCAN", "starting_structure": "a calculated one from the Alexandria database"}, "values": {"magnetic_order": "ferrimagnetic", "kind_of_order_is_decided_in_this_method": true, "net_moment_μB_per_formula_unit": 0.89, "magnetisation_T": 0.037, "site_moments_μB": {"Ti1": [0.46, -0.35], "Ti2": [0.67, -0.81], "Ti3": -0.24, "Ti4": 0.46, "Ti5": [0.31, -0.21]}, "spin_polarisation_at_fermi_level_percent": 9, "with_spin_orbit": {"sizes_of_spin_moments_μB": {"Ti": {"from": 0.22, "to": 0.81}}, "net_spin_moment_μB_per_formula_unit": 0.75}, "without_it_on_the_same_k_points": {"sizes_of_spin_moments_μB": {"Ti": {"from": 0.22, "to": 0.82}}, "net_spin_moment_μB_per_formula_unit": 0.75}, "list_of_orders": [{"order": "parallel spins (0.3 to 0.6 μB on only half of the Ti)", "energy_meV_per_magnetic_atom": 0}, {"order": "spins opposed in none of the Ti1–Ti1 pairs at 2.49 Å, all of the Ti5–Ti5 pairs at 2.53 Å and half of the Ti2–Ti2 pairs at 2.59 Å (0.3 to 0.8 μB on only 2/3 of the Ti)", "energy_meV_per_magnetic_atom": 2.3}, {"order": "spins opposed in none of the Ti3–Ti3 pairs at 2.45 Å, all of the Ti1–Ti1 pairs at 2.49 Å, half of the Ti2–Ti2 pairs at 2.59 Å and all of the Ti3–Ti4 pairs at 2.66 Å (0.2 to 0.6 μB on only 2/3 of the Ti)", "energy_meV_per_magnetic_atom": 5.1}, {"order": "spins opposed in all of the Ti3–Ti3 pairs at 2.45 Å, none of the Ti5–Ti5 pairs at 2.53 Å, none of the Ti2–Ti2 pairs at 2.59 Å and all of the Ti3–Ti4 pairs at 2.66 Å (0.2 to 0.5 μB on only 5/6 of the Ti)", "energy_meV_per_magnetic_atom": 7.3}]}, "ground_state": {"method": "r²SCAN", "program": "dft", "energy_above_hull_meV_per_atom": 10}, "notes_on_the_results": {"notes": ["By their coarse meshes of k-points, the list's energies can be several meV off.", "Spins are parallel out to 2.58 Å, and opposed in all of the Ti2–Ti2 pairs at 2.61 Å and in none of the Ti4–Ti4 pairs at 2.64 Å. That leaves out the Ti atoms with smaller moments.", "This is the lowest state found from 43 collinear starts. The list's distances and energies, per magnetic atom, are from rougher runs with fewer k-points, on the structure relaxed from parallel spins. The order that ends lowest has none of Ti3–Ti3 at 2.45 Å, none of Ti1–Ti1 at 2.49 Å, all of Ti5–Ti5 at 2.53 Å, half of Ti2–Ti2 at 2.59 Å and all of Ti3–Ti4 at 2.66 Å opposed. With the two compared states relaxed and with the full k-points, this state lies 4.5 meV per magnetic atom below parallel spins. The list leaves out further states, from +10.1 up. The atoms that count as magnetic here are 5/12 of the Ti.", "In its magnetic order, a distortion shifts atoms by up to 0.02 Å, which is averaged out in the structure that is given."]}}